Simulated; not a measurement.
{"formula": "La2Rh6Sb", "space_group": "C2/m", "property": "Mössbauer parameters", "of": {"nucleus": "121Sb"}, "method": {"name": "r²SCAN", "program": "dft", "known_error": "In our tests its isomer shifts missed 16 measured ones by 0.5 mm/s on average, and its quadrupole couplings missed 83 measured ones of various elements, three of them Sb's, by 10% in the median."}, "notes": ["The parameters are for atoms at rest. Velocities are for the γ ray of 37.13 keV. The coupling is eQVzz, for the ground level's tabulated quadrupole moment Q of −543 mb (Stone, IAEA, INDC(NDS)-0833, 2021).", "The isomer shift is against InSb, from the density at the nucleus by a straight line that is fitted to the measured shifts of 16 sites. In our tests that line put InSb itself at +0.47 mm/s, and not at zero. How well it ranks similar crystals hasn't been tested.", "Spin–orbit coupling is left out, which can move the gradients at and beside Sb. In our tests it moved some heavy elements' by next to nothing, and Bi's in Bi₂Se₃ by over half."], "structure": {"cell": {"a": 9.719, "b": 5.648, "c": 6.393, "beta": 103.72}, "sites": [["La", "4i", 0.3632, 0, 0.1842], ["Rh", "4i", 0.1114, 0, 0.6626], ["Rh", "8j", 0.1431, 0.259, 0.3263], ["Sb", "2a", 0, 0, 0]], "relaxed_in": "r²SCAN", "starting_structure": "a calculated one from the Alexandria database"}, "values": {"sites": {"Sb": {"isomer_shift_mm_per_s": 2.48, "quadrupole_coupling_mm_per_s": 3.41, "Vzz_1e21_V_per_m2": -7.78, "asymmetry": 0.17, "Vzz_axis": "towards a neighbouring Rh"}}}, "ground_state": {"method": "r²SCAN", "program": "dft", "energy_above_hull_meV_per_atom": 37, "magnetic_order": "none"}, "notes_on_the_results": {"notes": ["By Löwdin's projections, Sb's valence shell holds 1.44 s and 3.31 p electrons, of which the p orbital along the axis of Vzz holds 1.14 electrons, and the two across it 1.08 each on average. These counts move charge from anions to cations, so they compare only between sites with like neighbours, and to about 0.03 electron. In our tests an imbalance of under 0.2 electron followed the gradient poorly. In a few test crystals an s electron was worth about −19 mm/s of shift, and a p electron +1."]}, "run_times": {"this_property": ["r²SCAN single point with electric field gradients, 2 runs (9 atoms): 21 s (1,200 k-points) and 48 s (2,475 k-points) on 16 vCPUs (AMD EPYC).", "r²SCAN single point (9 atoms, 540 k-points): 18 s on 16 vCPUs (AMD EPYC).", "Together these used 23 vCPU-minutes."]}}